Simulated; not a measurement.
{"formula": "YNiC2", "space_group": "Amm2", "property": "the elastic constants, and the bulk, shear and Young's moduli, in a hybrid", "method": {"name": "small strains in a hybrid, starting from the crystal as relaxed in r²SCANh", "program": "dft", "run_in": "r²SCANh", "as_run": ["The DFT code strained the relaxed crystal in r²SCANh. Its stresses are corrected for a coarse k-mesh by runs of r²SCAN. r²SCAN has next to no gap there, so a second coarse mesh checks that correction. With unscreened exchange a metal's shear constants may be further off."], "by_quantity": ["bulk modulus: r²SCANh, Hill's mean"], "in_general": "The crystal is strained slightly along each independent direction, in the hybrid that relaxed it and its own magnetic order. Each cell's atoms are relaxed on a coarse k-mesh, and r²SCAN's change of stress on a fine one corrects for that, except in a magnetic or correlated insulator, or where a strain nearly closes r²SCAN's gap. The moduli are Hill's means at 0 K. The DFT code relaxes the crystal and each strained cell's atoms, and gives the stresses. Our own scripts combine them and fit the constants.", "caveats": ["Those differ slightly, which adds to the error of any difference between the runs, and can by itself fail a check."]}, "caution": "Some of these results are doubtful; see the notes after them.", "structure": {"cell": {"a": 3.607, "b": 4.469, "c": 5.978}, "sites": [["Y", "2a", 0, 0, 0], ["Ni", "2b", 0.5, 0, 0.3914], ["C", "4e", 0.5, 0.1522, 0.6998]], "relaxed_in": "r²SCANh", "starting_structure": "a calculated one from the Materials Project"}, "values": {"bulk_modulus_in_GPa": 169, "shear_modulus_in_GPa": 109, "Young's_modulus_in_GPa": 268}, "notes_on_the_results": {"notes": ["The DFT code strained the relaxed crystal in r²SCANh. Its stresses are corrected for a coarse k-mesh by runs of r²SCAN. r²SCAN has next to no gap there, so a second coarse mesh checks that correction. With unscreened exchange a metal's shear constants may be further off.", "Elastic constants in GPa (atoms relaxed under strains of about 2%, x along a and y in the plane of a and b): C₁₁ = 231, C₁₂ = 70.6, C₁₃ = 72.9, C₂₂ = 403, C₂₃ = 164, C₃₃ = 354, C₄₄ = 149, C₅₅ = 94.4, C₆₆ = 88.4.", "A polycrystal, by Hill's mean: bulk modulus 169 GPa, shear modulus 109 GPa, Young's modulus 268 GPa, Poisson's ratio 0.24.", "With 756 k-points on the coarse mesh in place of 729, the bulk and shear moduli are 169 and 109 GPa, and single strains' stiffnesses move by up to 1%.", "Held at r²SCANh's lattice and not its own, and with its atoms relaxed, r²SCAN gives a bulk modulus of 170 GPa and a shear modulus of 106 GPa."], "on_the_method": {"caveats": ["With 756 k-points on the coarse mesh in place of 729, the bulk and shear moduli are 169 and 109 GPa, and single strains' stiffnesses move by up to 1%."]}}, "run_times": {"this_calculation": ["r²SCAN relaxation in a fixed cell for the elastic constants, 7 runs (4 atoms, 20×20×20 k-mesh): from 72 s to 3.1 min (both of those: 5 steps) on 16 vCPUs (AMD EPYC), summing to 14 min.", "r²SCANh relaxation in a fixed cell for the elastic constants, 6 runs (4 atoms, 9×9×9 k-mesh): from 4.7 min (5 steps) to 9.3 min (6 steps) on 16 vCPUs, summing to 40 min.", "r²SCAN single point for the elastic constants, 12 runs (4 atoms): from 17 s (756 k-points) to 23 s (9×9×9 k-mesh) on 4 vCPUs (Intel Xeon), summing to 4.0 min.", "r²SCAN single point for the elastic constants, 6 runs (4 atoms, 20×20×20 k-mesh): 17 to 36 s each on 16 vCPUs, summing to 2.2 min.", "r²SCANh single point for the elastic constants, 6 runs (4 atoms, 756 k-points): 62 s to 1.9 min each on 16 vCPUs, summing to 8.2 min.", "Together these used 17 vCPU-hours."]}}